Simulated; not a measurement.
{"formula": "Sc4RuIn3", "space_group": "P4/mmm", "property": "optical response and colour of a metal", "method": {"name": "r²SCAN", "program": "dft", "known_error": "In our tests on 21 metals, its reflectance near 633 nm missed the measured one by 4 percentage points in the median, but by 19 to 28 in copper, TiN and AuAl₂, and in an earlier test by 38 in VN."}, "notes": ["The spectrum is that of independent particles, without local fields or spin–orbit coupling. The free electrons' damping isn't calculated, but taken as 0.1 eV. The transitions between bands are smeared by 0.1 eV, and their lifetimes, which would smooth peaks and dips, are left out.", "A reflectance is a flat surface's at normal incidence, and the colour is that of its mirror reflection in daylight. They and ε are means over polarisations. The film is free-standing and has that mean ε, and the sunlight is AM1.5G. The sphere is far smaller than the wavelength, and a value for a range is a mean over photon energy.", "These are the figures of the magnetic order that is given, and can change much with that order. The plasma energy and colour can be far off if the moments are false.", "The lowest plasmon is taken as the first energy at which ε₁ rises through zero with an ε₂ under 2, or under 5 if that zero is sharp. The strongest peak of energy loss can lie far higher. Over 8 eV ε₁ often grazes zero, so the plasmon can be many eV wide, and another zero could have counted. Its energy hasn't been tested against measurement.", "The remaining notes are on the crystal's structure and ground state.", "r²SCAN can give a metal moments that are too large, or that the real one lacks, and can choose the wrong order."], "values": {"unscreened_plasma_energy_of_free_electrons_eV": 3.35, "least_unscreened_plasma_energy_over_polarisations_eV": 2.89, "polarisation_of_plasmon_and_onset": "across c", "lowest_plasmon_eV": 12.85, "interband_onset_eV": null, "reflectance_percent": {"450 nm": 50, "550 nm": 52, "633 nm": 52, "650 nm": 52}, "permittivity_at_633_nm": {"ε1": 3.0, "ε2": 21}, "interband_ε2": {"0.5 eV": 36, "0.75 eV": 29, "1 eV": 30, "1.25 eV": 26, "1.5 eV": 25, "2 eV": 20, "3 eV": 13, "5 eV": 11}, "colour_CIELAB": {"L*": 78, "a*": -2, "b*": 2, "C*": 3}, "sunlight_absorbed_by_an_opaque_piece_percent": 45, "daylight_through_a_10_nm_film_percent": 22, "width_of_hyperbolic_range_eV": 0.0, "absorption_of_a_small_sphere_in_water_um2_per_um3": {"400 to 700 nm": 15, "700 to 1350 nm": 4.9}, "mean_interband_ε2_from_800_to_2500_nm": 29}, "structure": {"cell": {"a": 3.297, "c": 15.334}, "sites": [["Sc", "2g", 0, 0, 0.0979], ["Sc", "2g", 0, 0, 0.365], ["Ru", "1c", 0.5, 0.5, 0], ["In", "1d", 0.5, 0.5, 0.5], ["In", "2h", 0.5, 0.5, 0.2329]], "relaxed_in": "r²SCAN", "starting_structure": "a calculated one from the Alexandria database"}, "ground_state": {"method": "r²SCAN", "program": "dft", "energy_above_hull_meV_per_atom": 6, "magnetic_order": "antiferromagnetic"}, "notes_on_the_results": {"notes": ["The free electrons' plasma energy is 3.35 eV (3.6 across c and 2.9 along c). The plasmon is given for light polarised across c, where the crystal conducts best. That polarisation's ε₁ first rises through zero at 0.67 eV, but with an ε₂ of 25 that is too damped to count as a plasmon. The lowest zero that is sharp, or has little loss, is the plasmon at 12.85 eV.", "For light polarised across c, the ε₂ of the transitions between bands is already over 1 at 0.3 eV, the lowest energy that is looked at, so no onset is given. A clear window, in which it stays under 1 just above the plasmon, is looked for only where the plasmon lies under 5 eV.", "The absorption of a small sphere of it in water has no strong, clear peak between 0.5 and 5 eV, but rises to 47 μm² per μm³ by 5 eV. The sphere's plasmon needs ε₁ near −3.5 and a small ε₂.", "From 0.67 eV to 1.95 eV, ε₁ is negative for one polarisation and positive for another, and that is the widest of several such stretches. But to count as hyperbolic it has to be larger in size than ε₂ in both, and no such range is 0.05 eV wide. Within that stretch it comes nearest at 1.12 eV, where ε is 11 + 30i across c and −6.9 + 33i along c."]}, "run_times": {"this_property": ["r²SCAN single point with independent-particle optics (8 atoms, 512 k-points, 73 empty bands, spin-polarised): 91 min on 4 vCPUs (AMD EPYC)."]}}